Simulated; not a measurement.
{"formula": "YCoAs2", "space_group": "P4/nmm", "property": "magnetocrystalline anisotropy and orbital moments", "method": {"name": "r²SCAN with spin–orbit coupling, in the projected form, by second variation, summed by tetrahedra", "program": "dft", "known_error": "On 20 ferromagnetic metals in our tests, given their measured structures and orders, it had the measured easy direction for 16 and the anisotropy constant within a factor of two for 10, but another order can reverse its sign. r²SCAN has no unique form for spins that can tilt. On 60 random magnets with small cells, in the DFT code but with smearing, older PAW data and coarser k-meshes, the spin–orbit part in its multicollinear form, which we trust less, differed from the projected form's by a median of 21%, and had the other sign for 6. In the projected form, second variation came within 10% of self-consistent runs for 56 of the 58 of those that had both."}, "notes": ["The anisotropy is for 0 K, and includes the dipolar energy. We haven't tested the orbital moments against measurements.", "The remaining notes are on the crystal's structure and ground state.", "r²SCAN puts the magnetic metals Cr, Fe and Co too low in energy beside many of their compounds, so one that has been made can seem unstable, most of all where that element is among its competing phases.", "r²SCAN can give a metal moments that are too large, or that the real one lacks, and can choose the wrong order."], "caution": "The crystal's structure or ground state is in some doubt; see the notes after the results.", "values": {"anisotropy_constant_MJ_per_m3": -0.19, "anisotropy_energy_meV_per_magnetic_atom": -0.085, "easy_plane_at_right_angles_to": "c", "direction_is_clear_of_the_k_point_error": true, "orbital_moments_μB": {"spins along c": {"Co": 0.027}, "spins along a": {"Co": 0.022}}}, "structure": {"origin_choice": 2, "cell": {"a": 3.935, "c": 9.383}, "sites": [["Y", "2c", 0.25, 0.25, 0.26], ["Co", "2a", 0.75, 0.25, 0], ["As", "2b", 0.75, 0.25, 0.5], ["As", "2c", 0.25, 0.25, 0.8671]], "relaxed_in": "r²SCAN", "starting_structure": "a calculated one from the Alexandria database"}, "ground_state": {"method": "r²SCAN", "program": "dft", "energy_above_hull_meV_per_atom": 130, "magnetic_order": "antiferromagnetic", "kind_of_order_is_decided_in_this_method": false}, "notes_on_the_results": {"notes": ["In the calculated order, spins are parallel out to 8.80 Å, and opposed in all of the Co–Co pairs at 9.38 Å and in all at 9.79 Å. The real crystal's pattern can be another.", "Spin–orbit coupling is added to the collinear state by second variation. In r²SCAN the spin moments within atomic spheres are Co ±0.79 μB.", "The spins lie in the plane at right angles to c. Along c they cost 0.085 meV per magnetic atom more, so K = −0.188 MJ/m³, to within about 0.005 from the k-points and how they are summed.", "In meV per magnetic atom, the energy along a less that along c is made of −0.081 from spin–orbit coupling in second variation with smearing, +0.005 from removing the smearing and −0.009 from the dipolar fields between the atoms (without a sample's shape). Half the change in each element's spin–orbit energy is Y −0.018, Co −0.100, As +0.037. That splits what two elements cause together equally between them, and would add up to the first part if second order were exact.", "Orbital moments are means over a site's atoms, projected on orthogonalised (Löwdin) atomic orbitals, in second variation, and positive where parallel to the atom's spin.", "The dipolar part is summed over the spin density of the run without spin–orbit coupling. It leaves out each atom's field on itself, taking an atom to be all the points that lie nearest to it.", "In its projected form, r²SCAN sees the spin density only along the direction that is being tested, so a tilt of the spins away from that direction has no exchange field.", "The finest k-mesh has 1,296 points. The directions' energies are summed on it by tetrahedra, which have no smearing but converge more slowly with the k-mesh. The density, the spin and orbital moments and the elements' shares have a Gaussian smearing of 0.1 eV. The PAW data and the cutoff, of 561 eV, are the defaults of the DFT code.", "The remaining notes are on the crystal's structure and ground state.", "The magnetic order is undecided, since the lowest states are too close to rank with confidence."]}, "run_times": {"this_property": ["r²SCAN single point (16 atoms, 162 k-points, spin-polarised): 37 s on 8 vCPUs (Intel Xeon).", "NumPy and SciPy, dipolar sum over the spin density: 9 s on 8 vCPUs (Intel Xeon).", "r²SCAN single point with force-theorem magnetic anisotropy, continued from the converged state, 2 runs (16 atoms, 162 k-points, spin-polarised): 2.8 min and 7.9 min (1,296-point k-mesh for the non-self-consistent bands) on 8 vCPUs (Intel Xeon).", "Together these used 91 vCPU-minutes."]}}